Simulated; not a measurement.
{"material": "amorphous Ge₄₆In₁₆Se₃₈", "nominal_atomic_percent": {"Ge": 46.0, "In": 16.0, "Se": 38.0}, "how_its_cells_were_made": "A learned potential (a NEP) cooled 6 melts of about 100 atoms (starting temperature 1200 K) at 0.7 K/ps, under 0.3 GPa, and another, PET-MAD, annealed them. VASP, in r²SCAN+rVV10 without spin, then relaxed each glass's atoms and volume at 0 K. The melts were cooled under a load, which was chosen to bring six trial glasses near their measured densities. So fast a quench leaves more disorder than a real glass has, and the composition may really crystallise or unmix.", "cell": "Number 1 of 6. One cell's values scatter about the glass's.", "atoms_in_the_cell": {"Ge": 46, "In": 16, "Se": 38}, "structure": {"method": "A learned potential's quench, last relaxed in r²SCAN+rVV10 by our DFT code.", "cubic_cell_side_angstrom": 13.681, "positions_angstrom": {"Ge": [[11.17, 5.3, 4.34], [7.89, 8.47, 5.57], [2.58, 3.7, 10.91], [12.94, 13.67, 1.85], [10.96, 6.26, 9.94], [5.97, 10.17, 5.99], [9.92, 2.82, 10.26], [4.51, 12.69, 8.11], [5.5, 8.39, 9.59], [13.58, 9.35, 11.04], [6.97, 1.23, 3.26], [6.75, 10.52, 10.03], [1.79, 7.72, 10.74], [8.75, 7.21, 1.43], [7.56, 4.05, 6.0], [7.68, 8.74, 3.11], [1.19, 5.6, 11.74], [6.64, 12.5, 4.23], [2.45, 2.36, 6.31], [5.3, 6.21, 12.83], [13.41, 8.35, 4.41], [8.86, 7.37, 10.6], [1.2, 3.34, 0.82], [12.37, 3.07, 1.53], [11.11, 6.58, 2.09], [12.46, 7.34, 8.26], [6.65, 4.11, 10.2], [9.8, 3.43, 5.32], [9.08, 0.44, 9.91], [11.68, 7.27, 5.85], [4.11, 7.99, 11.58], [1.3, 11.0, 6.69], [4.62, 8.55, 7.29], [7.02, 6.46, 9.29], [2.22, 8.75, 6.91], [6.95, 12.83, 11.33], [7.38, 6.35, 6.79], [1.23, 7.15, 8.44], [4.92, 3.9, 11.93], [1.75, 2.51, 8.77], [3.98, 4.48, 3.44], [5.84, 3.14, 4.46], [4.5, 1.84, 0.03], [12.48, 5.18, 11.58], [12.33, 2.88, 10.76], [7.63, 7.35, 12.82]], "In": [[10.25, 10.74, 12.29], [13.34, 13.16, 7.51], [0.91, 10.63, 1.58], [10.31, 11.51, 7.69], [5.15, 6.13, 1.77], [10.65, 12.12, 4.38], [9.12, 3.23, 1.2], [13.27, 0.5, 11.34], [3.52, 11.58, 5.17], [6.88, 2.44, 8.08], [9.3, 12.91, 0.49], [12.81, 1.47, 4.22], [5.2, 10.51, 0.91], [2.15, 4.94, 5.35], [2.85, 11.54, 11.8], [11.4, 1.76, 6.73]], "Se": [[6.8, 11.59, 7.77], [5.49, 0.57, 9.82], [11.39, 5.0, 0.11], [1.74, 5.65, 0.37], [0.26, 11.47, 12.21], [4.83, 1.68, 6.22], [11.89, 8.39, 12.32], [1.49, 0.16, 9.47], [2.05, 7.71, 4.7], [7.2, 9.72, 12.97], [12.73, 9.72, 8.76], [3.4, 10.83, 9.39], [2.51, 5.25, 7.98], [13.11, 3.31, 8.43], [13.57, 10.72, 4.68], [1.43, 0.43, 5.33], [5.27, 8.63, 2.82], [4.82, 12.72, 12.97], [8.98, 0.67, 7.43], [3.09, 9.35, 13.39], [8.49, 3.95, 11.83], [8.17, 11.13, 2.74], [1.47, 13.32, 1.23], [3.07, 2.54, 2.26], [5.11, 6.56, 6.02], [7.69, 5.38, 2.55], [4.54, 12.45, 2.87], [11.74, 11.6, 1.81], [9.97, 4.52, 8.49], [6.9, 1.62, 0.87], [12.98, 8.05, 2.06], [11.78, 1.15, 13.67], [13.44, 4.34, 4.12], [10.23, 9.19, 5.6], [11.19, 12.87, 10.21], [1.81, 2.03, 12.53], [9.11, 9.68, 9.86], [9.41, 1.63, 3.69]]}}, "density": {"method": "The volume that VASP's r²SCAN+rVV10 gave after the learned potential's quench.", "known_error": "It was about 4% under the measured density in 32 chalcogenide glasses and films.", "g_per_cm3": 5.3}, "thermal_conductivity": {"method": "Calculated by the harmonic theory of Allen and Feldman, in r²SCAN+rVV10 without spin, by our plane-wave PAW DFT code. That relaxed the cell's atoms again at its volume, to 0.003 eV/Å, and found its force constants by perturbation theory, at 300 eV and Γ. They were interpolated to 4×4×4 wavevectors. The long-ranged forces of the Born charges are left out in this cell, where the filled and empty levels at that k-point, which may be a defect's, lie within 0.5 eV, and the levels there are smeared by 0.05 eV. A mode's diffusivity sums its couplings to the others by the heat flux, and we gave that sum's delta function a Gaussian's standard deviation of 0.4 meV, which is four spacings of the lower half of the modes. The modes have Bose–Einstein statistics, and the structure is frozen at every temperature. Anharmonicity, the long free paths of sound waves, any electrons' heat and a film's interfaces are left out.", "known_error": "It usually reads low, and it failed its check on changes. For about 35 chalcogenide glasses and films at room temperature, it gave a median of about 0.75 of the measured value, and 0.6 to 1.15 for eight in ten. Most bulk selenides read about 0.7, as did Ge₂Sb₂Te₅, the best-measured film, while one laboratory's films and two Te-rich glasses mostly read high. It followed the changes among bulk Ge–Ga–Se glasses, but among like tellurides it did worse than assuming none. Other temperatures are unchecked, and many such glasses soften or crystallise below 600 K.", "cautions": ["Some of these results are doubtful; see the notes after them."], "at_300_k_w_per_m_k": 0.241, "along_x_y_and_z_at_300_k_w_per_m_k": [0.246, 0.226, 0.249], "by_temperature_w_per_m_k": {"100 K": 0.211, "150 K": 0.228, "200 K": 0.235, "250 K": 0.239, "300 K": 0.241, "400 K": 0.243, "500 K": 0.244, "600 K": 0.244}, "notes_on_the_results": {"cautions": ["In this cell, some interpolated modes away from Γ are imaginary, and are left out."]}}, "run_times": ["r²SCAN+rVV10 relaxation, perturbation theory and Allen–Feldman sums in our DFT code (100 atoms): 815 s on 16 vCPUs (AMD EPYC)."]}